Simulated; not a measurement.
{"material": "amorphous Mg₀.₇Ga₀.₃O₁.₁₅ on 3C-SiC", "family": "amorphous insulators on silicon, germanium and other cubic channels", "design": {"channel": "3C-SiC", "host": "Mg", "guest": "Ga", "share": 0.3, "nitrogen": 0}, "what": "one periodic stack of amorphous Mg₀.₇Ga₀.₃O₁.₁₅ and 3C-SiC(001), with two interfaces", "formula": "Ga14Mg33C60O74Si70", "method": "A stack is periodic, with two abrupt interfaces on 3C-SiC(001), and has no native oxide, interlayer, hydrogen or fixed charge. Both of the channel's faces end in Si. The insulator has just enough extra anions to take the electrons of the faces' cut bonds. The insulator was melted and quenched between the faces by the learned potential PET-MAD, with every mass set to 25 u, under restraints that keep the channel whole, its back bonds free of anions, the anions apart and the film unpolarised. Then r²SCAN relaxed it for up to about eight steps at one k-point, with the channel's inner planes held, and lined up the two sides by the potentials at their atoms. The insulator's edges are medians over 6 cells of the glass alone, which PET-MAD quenched and r²SCAN relaxed. They are from PBE0 with 1/ε∞ of exact exchange, in one snapshot of PET-MAD's zero-point and 300 K vibrations. The channel's edges are HSE06's at r²SCAN's lattice, with the valence edge raised as spin–orbit coupling raises r²SCAN's. The code is our DFT code, but for the channel's lattice and spin–orbit shift and the glass's ε∞, which are VASP's.", "check_against_measurements": {"summary": "This method failed its check, against internal photoemission from one group on 12 channels and photoemission from seven groups on silicon. Between channels, a change in the insulator's conduction edge over the channel's valence edge was 0.68 eV off (root mean square), where 0.5 was allowed and predicting no change gives 0.70. A change of insulator was 0.69 eV off for electrons, against 0.64, and 0.87 for holes, against 0.92. Without silica, both were about twice as far off as predicting no change. Against internal photoemission, the conduction edges of insulators other than silica lay 0.5 eV too low on silicon, on average, and 0.5 eV too high on germanium. Barriers for holes were 0.7 eV too high on average, and Al₂O₃'s and HfO₂'s on silicon 0.9 to 2.3 eV too high. Nine of the alloy channels weren't compared, SiGe among them. The channel's gap, which the barrier for electrons subtracts, is unchecked, as are the density, the permittivity and the bonds.", "properties": {}}, "caveats": ["The potential feels no long-range field, and it sets where the ions near the interface end up, and so the interface's dipole. Melting eight pairs again in r²SCAN moved their mean barriers by up to 0.7 eV, and the standard errors leave that out.", "A stack has a gap if r²SCAN gives it over 0.3 eV at its one k-point. The others are averaged in, and the mean is unsound if they are the majority.", "By our own rule, a cell is partly crystallised if its cations' strongest Bragg peak is over half a perfect crystal's. Glassy ones have 0.15 to 0.4 of it, and some lie between.", "The hybrid's gaps of these glasses can miss those of real films by about 2 eV either way. Silica's is 9.9 eV against a measured 8.9 (Afanas'ev and Stesmans, 2000)."], "this_stack": {"electron_barrier_ev": 2.618, "hole_barrier_ev": 0.506, "r2scan_gap_at_one_k_point_ev": 1.297}, "mean_of_all_stacks": {"electron_barrier_ev": 2.11, "hole_barrier_ev": 1.013, "percent_with_a_gap": 100.0}, "partly_crystallised": false, "strongest_bragg_peak_of_the_cations": 0.27, "mean_atom_of_the_channel_faces": {"bonds_to_insulator_anions": 2.0, "bonds_to_insulator_cations": 0.0, "bonds_along_the_face": 0.0, "share_with_under_four_bonds": 0.0}, "largest_force_left_ev_angstrom": 0.109, "quench_ps": 14.7, "structure_from_learned_potential": {"lattice_angstrom": [[8.708, 4.354, 0.0], [-4.354, 8.708, 0.0], [0.0, 0.0, 30.209]], "sites_fractional": [["Si", 0.0156, 0.0199, 0.435], ["Si", 0.2989, 0.0989, 0.4256], ["Si", 0.1998, 0.4004, 0.421], ["Si", 0.4749, 0.4901, 0.4364], ["Si", 0.3874, 0.7946, 0.4273], ["Si", 0.6738, 0.8811, 0.4347], ["Si", 0.5791, 0.1904, 0.4367], ["Si", 0.9186, 0.3184, 0.4371], ["Si", 0.8213, 0.6126, 0.4346], ["Si", 0.1094, 0.7068, 0.4275], ["C", 0.2501, 0.247, 0.391], ["C", 0.3484, 0.9474, 0.3931], ["C", 0.4492, 0.6425, 0.3968], ["C", 0.5493, 0.3474, 0.4003], ["C", 0.6457, 0.0452, 0.4007], ["C", 0.7486, 0.7486, 0.3972], ["C", 0.8527, 0.4556, 0.399], ["C", 0.9487, 0.1604, 0.399], ["C", 0.0474, 0.8605, 0.3973], ["C", 0.1485, 0.5555, 0.3918], ["Si", 0.0956, 0.1999, 0.3585], ["Si", 0.1966, 0.9011, 0.3587], ["Si", 0.3019, 0.5999, 0.3582], ["Si", 0.404, 0.3001, 0.3589], ["Si", 0.5012, 0.999, 0.3596], ["Si", 0.6004, 0.6961, 0.3605], ["Si", 0.7003, 0.4004, 0.3626], ["Si", 0.7982, 0.1007, 0.3628], ["Si", 0.8978, 0.8036, 0.3607], ["Si", 0.9969, 0.5014, 0.3588], ["C", 0.15, 0.05, 0.3243], ["C", 0.45, 0.15, 0.3243], ["C", 0.35, 0.45, 0.3243], ["C", 0.65, 0.55, 0.3243], ["C", 0.55, 0.85, 0.3243], ["C", 0.85, 0.95, 0.3243], ["C", 0.75, 0.25, 0.3243], ["C", 0.05, 0.35, 0.3243], ["C", 0.95, 0.65, 0.3243], ["C", 0.25, 0.75, 0.3243], ["Si", 0.0, 0.0, 0.2883], ["Si", 0.3, 0.1, 0.2883], ["Si", 0.2, 0.4, 0.2883], ["Si", 0.5, 0.5, 0.2883], ["Si", 0.4, 0.8, 0.2883], ["Si", 0.7, 0.9, 0.2883], ["Si", 0.6, 0.2, 0.2883], ["Si", 0.9, 0.3, 0.2883], ["Si", 0.8, 0.6, 0.2883], ["Si", 0.1, 0.7, 0.2883], ["C", 0.25, 0.25, 0.2522], ["C", 0.35, 0.95, 0.2522], ["C", 0.45, 0.65, 0.2522], ["C", 0.55, 0.35, 0.2522], ["C", 0.65, 0.05, 0.2522], ["C", 0.75, 0.75, 0.2522], ["C", 0.85, 0.45, 0.2522], ["C", 0.95, 0.15, 0.2522], ["C", 0.05, 0.85, 0.2522], ["C", 0.15, 0.55, 0.2522], ["Si", 0.1, 0.2, 0.2162], ["Si", 0.2, 0.9, 0.2162], ["Si", 0.3, 0.6, 0.2162], ["Si", 0.4, 0.3, 0.2162], ["Si", 0.5, 1.0, 0.2162], ["Si", 0.6, 0.7, 0.2162], ["Si", 0.7, 0.4, 0.2162], ["Si", 0.8, 0.1, 0.2162], ["Si", 0.9, 0.8, 0.2162], ["Si", 1.0, 0.5, 0.2162], ["C", 0.15, 0.05, 0.1802], ["C", 0.45, 0.15, 0.1802], ["C", 0.35, 0.45, 0.1802], ["C", 0.65, 0.55, 0.1802], ["C", 0.55, 0.85, 0.1802], ["C", 0.85, 0.95, 0.1802], ["C", 0.75, 0.25, 0.1802], ["C", 0.05, 0.35, 0.1802], ["C", 0.95, 0.65, 0.1802], ["C", 0.25, 0.75, 0.1802], ["Si", 0.0, 0.0, 0.1441], ["Si", 0.3, 0.1, 0.1441], ["Si", 0.2, 0.4, 0.1441], ["Si", 0.5, 0.5, 0.1441], ["Si", 0.4, 0.8, 0.1441], ["Si", 0.7, 0.9, 0.1441], ["Si", 0.6, 0.2, 0.1441], ["Si", 0.9, 0.3, 0.1441], ["Si", 0.8, 0.6, 0.1441], ["Si", 0.1, 0.7, 0.1441], ["C", 0.25, 0.25, 0.1081], ["C", 0.35, 0.95, 0.1081], ["C", 0.45, 0.65, 0.1081], ["C", 0.55, 0.35, 0.1081], ["C", 0.65, 0.05, 0.1081], ["C", 0.75, 0.75, 0.1081], ["C", 0.85, 0.45, 0.1081], ["C", 0.95, 0.15, 0.1081], ["C", 0.05, 0.85, 0.1081], ["C", 0.15, 0.55, 0.1081], ["Si", 0.0996, 0.1997, 0.0736], ["Si", 0.2004, 0.9002, 0.0733], ["Si", 0.3036, 0.6012, 0.0711], ["Si", 0.4007, 0.3036, 0.0726], ["Si", 0.4979, 0.0026, 0.0737], ["Si", 0.5963, 0.6991, 0.0689], ["Si", 0.7021, 0.4028, 0.0687], ["Si", 0.8022, 0.0999, 0.0732], ["Si", 0.8983, 0.7974, 0.0725], ["Si", 0.9961, 0.499, 0.071], ["C", 0.1492, 0.0499, 0.0377], ["C", 0.4502, 0.1527, 0.0375], ["C", 0.3536, 0.4508, 0.0337], ["C", 0.6468, 0.5504, 0.0254], ["C", 0.5425, 0.8582, 0.0363], ["C", 0.8501, 0.9487, 0.0379], ["C", 0.7576, 0.2473, 0.0348], ["C", 0.0508, 0.3456, 0.0366], ["C", 0.9433, 0.6493, 0.0331], ["C", 0.2512, 0.7542, 0.0354], ["Si", 0.0036, 0.9842, 0.0029], ["Si", 0.294, 0.1162, 0.0042], ["Si", 0.1985, 0.4019, 0.0023], ["Si", 0.4949, 0.4697, 0.9887], ["Si", 0.391, 0.8286, 0.9987], ["Si", 0.6942, 0.9133, 0.0039], ["Si", 0.6059, 0.1891, 0.0029], ["Si", 0.9158, 0.2737, 0.9983], ["Si", 0.7935, 0.633, 0.9894], ["Si", 0.1, 0.6999, 0.0025], ["Ga", 0.6055, 0.0678, 0.7616], ["Mg", 0.0026, 0.4359, 0.6559], ["O", 0.0117, 0.7166, 0.72], ["O", 0.6563, 0.2142, 0.4827], ["Ga", 0.3757, 0.6648, 0.9034], ["Mg", 0.693, 0.4227, 0.511], ["O", 0.7245, 0.7681, 0.7318], ["O", 0.3871, 0.3295, 0.5515], ["O", 0.4267, 0.4892, 0.9398], ["Mg", 0.8763, 0.7469, 0.5188], ["O", 0.7096, 0.4332, 0.8653], ["Mg", 0.9858, 0.2121, 0.9076], ["O", 0.1804, 0.3782, 0.6272], ["O", 0.1853, 0.6, 0.7914], ["O", 0.8437, 0.3013, 0.6464], ["Mg", 0.0293, 0.2831, 0.7508], ["O", 0.539, 0.6522, 0.8722], ["O", 0.0485, 0.9081, 0.8124], ["Mg", 0.3061, 0.3729, 0.684], ["O", 0.4252, 0.1435, 0.458], ["Ga", 0.6454, 0.325, 0.6307], ["O", 0.4675, 0.6592, 0.561], ["O", 0.0541, 0.8434, 0.9754], ["O", 0.6325, 0.7155, 0.6452], ["O", 0.917, 0.4302, 0.7775], ["O", 0.9379, 0.0408, 0.4807], ["O", 0.572, 0.9953, 0.543], ["O", 0.9762, 0.6621, 0.4571], ["O", 0.4582, 0.1064, 0.8887], ["Mg", 0.1895, 0.4428, 0.8404], ["O", 0.0572, 0.2834, 0.5491], ["O", 0.3058, 0.1648, 0.6748], ["O", 0.2536, 0.0897, 0.5565], ["O", 0.1426, 0.0898, 0.8972], ["Ga", 0.9324, 0.9419, 0.6025], ["O", 0.8747, 0.0826, 0.5652], ["O", 0.6504, 0.0507, 0.9755], ["O", 0.5204, 0.5012, 0.4877], ["O", 0.9343, 0.6185, 0.6329], ["Mg", 0.3477, 0.2641, 0.7912], ["O", 0.6803, 0.2072, 0.7307], ["O", 0.7431, 0.6036, 0.4802], ["Mg", 0.5797, 0.3968, 0.7298], ["O", 0.1981, 0.9194, 0.7152], ["O", 0.9258, 0.3561, 0.9536], ["Mg", 0.7494, 0.0513, 0.5156], ["O", 0.7966, 0.7413, 0.8467], ["Mg", 0.5823, 0.7968, 0.5265], ["Mg", 0.8028, 0.1272, 0.6822], ["O", 0.5243, 0.4137, 0.6642], ["Mg", 0.2429, 0.9178, 0.5952], ["Ga", 0.0378, 0.4437, 0.5175], ["Ga", 0.7272, 0.6148, 0.8845], ["O", 0.5615, 0.3157, 0.9711], ["O", 0.9876, 0.1078, 0.717], ["Ga", 0.0723, 0.6555, 0.5856], ["O", 0.8386, 0.5938, 0.9385], ["O", 0.2167, 0.7185, 0.62], ["O", 0.2489, 0.75, 0.455], ["O", 0.5835, 0.5496, 0.7737], ["Mg", 0.1916, 0.7371, 0.6859], ["O", 0.7354, 0.785, 0.9736], ["O", 0.4275, 0.9136, 0.6236], ["Mg", 0.0263, 0.516, 0.9184], ["Mg", 0.1825, 0.7597, 0.8359], ["O", 0.0791, 0.3563, 0.4547], ["Mg", 0.0853, 0.0982, 0.8347], ["Mg", 0.7522, 0.6112, 0.5981], ["O", 0.1038, 0.4337, 0.7104], ["O", 0.1544, 0.2423, 0.7976], ["Mg", 0.4396, 0.1368, 0.5318], ["O", 0.3886, 0.6857, 0.6971], ["O", 0.4287, 0.7389, 0.9578], ["Mg", 0.43, 0.6966, 0.6259], ["Ga", 0.3802, 0.5141, 0.5358], ["O", 0.9344, 0.5701, 0.5482], ["Mg", 0.0236, 0.9022, 0.7494], ["Ga", 0.2272, 0.2718, 0.5811], ["Mg", 0.846, 0.9402, 0.8389], ["O", 0.9557, 0.1184, 0.9742], ["O", 0.8682, 0.3523, 0.4873], ["Ga", 0.1418, 0.0706, 0.6828], ["O", 0.7534, 0.8772, 0.4804], ["O", 0.6714, 0.9563, 0.8052], ["Ga", 0.3061, 0.0146, 0.905], ["O", 0.3866, 0.3788, 0.8449], ["O", 0.6116, 0.1346, 0.6345], ["Mg", 0.8412, 0.7443, 0.68], ["O", 0.8925, 0.1389, 0.8521], ["O", 0.0295, 0.3828, 0.8731], ["O", 0.2474, 0.2567, 0.9757], ["O", 0.1438, 0.5495, 0.9758], ["Mg", 0.8783, 0.2737, 0.5828], ["O", 0.519, 0.8367, 0.4577], ["O", 0.5219, 0.9606, 0.7107], ["Mg", 0.6532, 0.7387, 0.793], ["Mg", 0.4635, 0.3063, 0.9008], ["Mg", 0.3597, 0.9289, 0.7515], ["Ga", 0.4573, 0.0602, 0.6617], ["Mg", 0.0615, 0.0803, 0.531], ["O", 0.7096, 0.4016, 0.5763], ["Mg", 0.6398, 0.9242, 0.6063], ["O", 0.3218, 0.4426, 0.4524], ["O", 0.4299, 0.0843, 0.7864], ["O", 0.1709, 0.0546, 0.4562], ["Mg", 0.5475, 0.4866, 0.8323], ["Mg", 0.3823, 0.5972, 0.7619], ["O", 0.0944, 0.0134, 0.6276], ["Ga", 0.5646, 0.764, 0.7018], ["O", 0.3292, 0.8534, 0.8745], ["O", 0.7459, 0.7873, 0.566], ["O", 0.0353, 0.8397, 0.5596], ["O", 0.8189, 0.9348, 0.6502], ["Ga", 0.0369, 0.5573, 0.7551], ["O", 0.1993, 0.6125, 0.8849], ["O", 0.3821, 0.3913, 0.7433], ["O", 0.4321, 0.789, 0.7887], ["Mg", 0.8677, 0.3467, 0.836], ["O", 0.1914, 0.5499, 0.5338], ["O", 0.3357, 0.9806, 0.9734], ["Mg", 0.4822, 0.9475, 0.8372]]}, "structure_after_r2scan": {"lattice_angstrom": [[8.708, 4.354, 0.0], [-4.354, 8.708, 0.0], [0.0, 0.0, 30.209]], "sites_fractional": [["Si", 0.0168, 0.0154, 0.4351], ["Si", 0.299, 0.0987, 0.4261], ["Si", 0.2018, 0.4016, 0.422], ["Si", 0.4785, 0.488, 0.4379], ["Si", 0.3879, 0.7942, 0.4281], ["Si", 0.6754, 0.8772, 0.4365], ["Si", 0.5808, 0.1874, 0.4377], ["Si", 0.9206, 0.3143, 0.4376], ["Si", 0.8221, 0.6091, 0.4352], ["Si", 0.1095, 0.7059, 0.4279], ["C", 0.2505, 0.2476, 0.3917], ["C", 0.3487, 0.9471, 0.3935], ["C", 0.4503, 0.6419, 0.3975], ["C", 0.5509, 0.3459, 0.401], ["C", 0.6474, 0.0427, 0.4014], ["C", 0.7493, 0.7467, 0.3977], ["C", 0.8547, 0.4529, 0.3993], ["C", 0.9505, 0.1577, 0.3994], ["C", 0.0488, 0.8588, 0.3971], ["C", 0.1492, 0.5551, 0.392], ["Si", 0.0966, 0.1999, 0.359], ["Si", 0.1975, 0.9011, 0.359], ["Si", 0.3027, 0.5996, 0.3588], ["Si", 0.4044, 0.3002, 0.3595], ["Si", 0.5019, 0.9984, 0.3602], ["Si", 0.6008, 0.696, 0.3611], ["Si", 0.7013, 0.3998, 0.3631], ["Si", 0.7987, 0.0998, 0.3633], ["Si", 0.8979, 0.8027, 0.3612], ["Si", 0.9977, 0.5011, 0.3592], ["C", 0.15, 0.05, 0.3243], ["C", 0.45, 0.15, 0.3243], ["C", 0.35, 0.45, 0.3243], ["C", 0.65, 0.55, 0.3243], ["C", 0.55, 0.85, 0.3243], ["C", 0.85, 0.95, 0.3243], ["C", 0.75, 0.25, 0.3243], ["C", 0.05, 0.35, 0.3243], ["C", 0.95, 0.65, 0.3243], ["C", 0.25, 0.75, 0.3243], ["Si", 0.0, 0.0, 0.2883], ["Si", 0.3, 0.1, 0.2883], ["Si", 0.2, 0.4, 0.2883], ["Si", 0.5, 0.5, 0.2883], ["Si", 0.4, 0.8, 0.2883], ["Si", 0.7, 0.9, 0.2883], ["Si", 0.6, 0.2, 0.2883], ["Si", 0.9, 0.3, 0.2883], ["Si", 0.8, 0.6, 0.2883], ["Si", 0.1, 0.7, 0.2883], ["C", 0.25, 0.25, 0.2522], ["C", 0.35, 0.95, 0.2522], ["C", 0.45, 0.65, 0.2522], ["C", 0.55, 0.35, 0.2522], ["C", 0.65, 0.05, 0.2522], ["C", 0.75, 0.75, 0.2522], ["C", 0.85, 0.45, 0.2522], ["C", 0.95, 0.15, 0.2522], ["C", 0.05, 0.85, 0.2522], ["C", 0.15, 0.55, 0.2522], ["Si", 0.1, 0.2, 0.2162], ["Si", 0.2, 0.9, 0.2162], ["Si", 0.3, 0.6, 0.2162], ["Si", 0.4, 0.3, 0.2162], ["Si", 0.5, 1.0, 0.2162], ["Si", 0.6, 0.7, 0.2162], ["Si", 0.7, 0.4, 0.2162], ["Si", 0.8, 0.1, 0.2162], ["Si", 0.9, 0.8, 0.2162], ["Si", 1.0, 0.5, 0.2162], ["C", 0.15, 0.05, 0.1802], ["C", 0.45, 0.15, 0.1802], ["C", 0.35, 0.45, 0.1802], ["C", 0.65, 0.55, 0.1802], ["C", 0.55, 0.85, 0.1802], ["C", 0.85, 0.95, 0.1802], ["C", 0.75, 0.25, 0.1802], ["C", 0.05, 0.35, 0.1802], ["C", 0.95, 0.65, 0.1802], ["C", 0.25, 0.75, 0.1802], ["Si", 0.0, 0.0, 0.1441], ["Si", 0.3, 0.1, 0.1441], ["Si", 0.2, 0.4, 0.1441], ["Si", 0.5, 0.5, 0.1441], ["Si", 0.4, 0.8, 0.1441], ["Si", 0.7, 0.9, 0.1441], ["Si", 0.6, 0.2, 0.1441], ["Si", 0.9, 0.3, 0.1441], ["Si", 0.8, 0.6, 0.1441], ["Si", 0.1, 0.7, 0.1441], ["C", 0.25, 0.25, 0.1081], ["C", 0.35, 0.95, 0.1081], ["C", 0.45, 0.65, 0.1081], ["C", 0.55, 0.35, 0.1081], ["C", 0.65, 0.05, 0.1081], ["C", 0.75, 0.75, 0.1081], ["C", 0.85, 0.45, 0.1081], ["C", 0.95, 0.15, 0.1081], ["C", 0.05, 0.85, 0.1081], ["C", 0.15, 0.55, 0.1081], ["Si", 0.0998, 0.1992, 0.0733], ["Si", 0.2005, 0.9, 0.0731], ["Si", 0.3035, 0.6008, 0.0709], ["Si", 0.401, 0.3035, 0.0719], ["Si", 0.4981, 0.0028, 0.0734], ["Si", 0.5971, 0.6992, 0.0692], ["Si", 0.7023, 0.402, 0.0685], ["Si", 0.8028, 0.0998, 0.0728], ["Si", 0.8986, 0.7966, 0.0724], ["Si", 0.9963, 0.4981, 0.071], ["C", 0.1499, 0.0495, 0.038], ["C", 0.4506, 0.1525, 0.0375], ["C", 0.3536, 0.4516, 0.0335], ["C", 0.647, 0.5514, 0.0273], ["C", 0.544, 0.8573, 0.0372], ["C", 0.851, 0.9477, 0.0386], ["C", 0.759, 0.2465, 0.0349], ["C", 0.0505, 0.3454, 0.0371], ["C", 0.9437, 0.6478, 0.0337], ["C", 0.2509, 0.7531, 0.0362], ["Si", 0.0044, 0.9831, 0.0037], ["Si", 0.2956, 0.1134, 0.0037], ["Si", 0.1978, 0.4004, 0.0025], ["Si", 0.4981, 0.4741, 0.9893], ["Si", 0.3923, 0.8263, 0.0], ["Si", 0.6956, 0.9116, 0.0045], ["Si", 0.6063, 0.1891, 0.0027], ["Si", 0.9177, 0.2726, 0.998], ["Si", 0.7917, 0.6294, 0.9913], ["Si", 0.1004, 0.6988, 0.003], ["Ga", 0.6155, 0.0227, 0.767], ["Mg", 0.0265, 0.4024, 0.6572], ["O", 0.0303, 0.6761, 0.718], ["O", 0.6528, 0.2028, 0.485], ["Ga", 0.3778, 0.6618, 0.906], ["Mg", 0.6996, 0.4085, 0.5129], ["O", 0.7741, 0.7651, 0.7329], ["O", 0.3983, 0.3127, 0.5526], ["O", 0.4421, 0.4917, 0.9386], ["Mg", 0.8802, 0.7314, 0.5209], ["O", 0.692, 0.4205, 0.8642], ["Mg", 0.9985, 0.2035, 0.9072], ["O", 0.2021, 0.3321, 0.6316], ["O", 0.1791, 0.5591, 0.7926], ["O", 0.8599, 0.2737, 0.6489], ["Mg", 0.0374, 0.2485, 0.7532], ["O", 0.5467, 0.6622, 0.871], ["O", 0.0491, 0.8833, 0.8115], ["Mg", 0.3301, 0.3326, 0.6878], ["O", 0.4258, 0.1413, 0.4581], ["Ga", 0.6633, 0.2941, 0.6333], ["O", 0.478, 0.6414, 0.5643], ["O", 0.0526, 0.8416, 0.9766], ["O", 0.6628, 0.654, 0.6553], ["O", 0.9102, 0.3993, 0.7751], ["O", 0.9416, 0.0243, 0.4815], ["O", 0.5858, 0.9854, 0.5453], ["O", 0.9766, 0.6612, 0.4574], ["O", 0.4707, 0.1306, 0.9057], ["Mg", 0.1945, 0.4168, 0.8407], ["O", 0.0701, 0.2625, 0.5498], ["O", 0.3329, 0.1244, 0.6844], ["O", 0.2707, 0.0658, 0.5554], ["O", 0.1543, 0.0806, 0.8965], ["Ga", 0.959, 0.9249, 0.6042], ["O", 0.8863, 0.0605, 0.5672], ["O", 0.6536, 0.0493, 0.977], ["O", 0.525, 0.4886, 0.4895], ["O", 0.9611, 0.5846, 0.6318], ["Mg", 0.3653, 0.2335, 0.7959], ["O", 0.6934, 0.1659, 0.7376], ["O", 0.7461, 0.5908, 0.4808], ["Mg", 0.6007, 0.3614, 0.7314], ["O", 0.2032, 0.8866, 0.7163], ["O", 0.9364, 0.3523, 0.953], ["Mg", 0.7598, 0.0429, 0.5161], ["O", 0.8325, 0.7054, 0.8511], ["Mg", 0.5891, 0.7829, 0.5296], ["Mg", 0.8163, 0.0949, 0.6855], ["O", 0.5389, 0.3702, 0.6686], ["Mg", 0.2747, 0.8985, 0.5969], ["Ga", 0.046, 0.4247, 0.5192], ["Ga", 0.7269, 0.598, 0.8867], ["O", 0.5698, 0.3229, 0.9738], ["O", 0.001, 0.0776, 0.7182], ["Ga", 0.0898, 0.637, 0.5849], ["O", 0.8288, 0.5794, 0.9409], ["O", 0.2344, 0.7035, 0.6199], ["O", 0.2486, 0.75, 0.4556], ["O", 0.5992, 0.5682, 0.7664], ["Mg", 0.2079, 0.71, 0.6848], ["O", 0.7391, 0.7825, 0.9749], ["O", 0.4585, 0.8855, 0.6267], ["Mg", 0.0288, 0.5148, 0.9161], ["Mg", 0.1974, 0.7342, 0.8311], ["O", 0.0801, 0.359, 0.4557], ["Mg", 0.0934, 0.071, 0.8348], ["Mg", 0.772, 0.5824, 0.5997], ["O", 0.1211, 0.391, 0.7131], ["O", 0.1674, 0.2201, 0.8006], ["Mg", 0.4552, 0.1257, 0.5304], ["O", 0.4024, 0.654, 0.6987], ["O", 0.4342, 0.7284, 0.9614], ["Mg", 0.4575, 0.6745, 0.6309], ["Ga", 0.3898, 0.4981, 0.5389], ["O", 0.9395, 0.5512, 0.5471], ["Mg", 0.0201, 0.8667, 0.7474], ["Ga", 0.2415, 0.2446, 0.5813], ["Mg", 0.8591, 0.9174, 0.8424], ["O", 0.9568, 0.116, 0.9748], ["O", 0.8698, 0.3307, 0.488], ["Ga", 0.1595, 0.0433, 0.685], ["O", 0.753, 0.8655, 0.4826], ["O", 0.6808, 0.9005, 0.8094], ["Ga", 0.3272, 0.0228, 0.9031], ["O", 0.3974, 0.3749, 0.8441], ["O", 0.636, 0.1019, 0.6423], ["Mg", 0.8611, 0.7129, 0.6773], ["O", 0.8992, 0.1189, 0.8534], ["O", 0.0239, 0.3761, 0.8719], ["O", 0.2452, 0.2551, 0.977], ["O", 0.144, 0.5492, 0.9764], ["Mg", 0.8929, 0.2515, 0.5845], ["O", 0.5187, 0.8359, 0.4588], ["O", 0.5358, 0.911, 0.7187], ["Mg", 0.7412, 0.704, 0.7919], ["Mg", 0.5004, 0.322, 0.8985], ["Mg", 0.3604, 0.8991, 0.7545], ["Ga", 0.4837, 0.019, 0.6696], ["Mg", 0.0753, 0.0568, 0.5305], ["O", 0.7215, 0.3734, 0.5785], ["Mg", 0.6639, 0.9222, 0.605], ["O", 0.3233, 0.4452, 0.4533], ["O", 0.4424, 0.0441, 0.7934], ["O", 0.171, 0.0546, 0.4566], ["Mg", 0.5404, 0.5003, 0.8271], ["Mg", 0.3675, 0.5687, 0.7595], ["O", 0.1212, 0.9966, 0.6278], ["Ga", 0.5959, 0.7035, 0.7125], ["O", 0.3412, 0.8488, 0.8801], ["O", 0.7484, 0.7615, 0.5692], ["O", 0.0439, 0.8187, 0.5594], ["O", 0.8418, 0.9049, 0.6499], ["Ga", 0.0429, 0.5193, 0.7533], ["O", 0.2071, 0.6019, 0.8854], ["O", 0.4084, 0.3653, 0.7489], ["O", 0.376, 0.7479, 0.7948], ["Mg", 0.8635, 0.3271, 0.8361], ["O", 0.1995, 0.5305, 0.5383], ["O", 0.3365, 0.9735, 0.9756], ["Mg", 0.4938, 0.8519, 0.8367]]}, "definitions": "The barrier for holes is the channel's valence edge less the insulator's, and that for electrons is the insulator's conduction edge less the channel's. By our own rule, the glass's valence edge passes over one filled level for every 20 anions, which in oxides usually puts it 0.2 to 0.7 eV under the highest, and with nitrogen can put it further. Its conduction edge passes over up to as many empty levels that are spread over fewer than ten atoms.", "run_times": ["r²SCAN and HSE06 on the channel's crystal in our DFT code (8 atoms): 9 s on 16 vCPUs (AMD EPYC).", "melt, quench and vibrations of the glass with PET-MAD, 6 runs (129 atoms): 2,548 to 2,621 s each on 4 vCPUs (AMD EPYC).", "r²SCAN relaxation of the glass in our DFT code, 6 runs (129 atoms): 105 to 604 s each on 16 vCPUs (AMD EPYC, Intel Xeon).", "levels of the glass in our DFT code, once with HSE06 and twice with dielectric-dependent PBE0, 6 runs (129 atoms): 422 to 652 s each on 16 vCPUs (AMD EPYC, Intel Xeon).", "melt and quench of the insulator on the channel with PET-MAD, 10 runs (251 atoms): 547 to 1,607 s each on 16 vCPUs (AMD EPYC, Intel Xeon).", "r²SCAN relaxation of the stack in our DFT code, 10 runs (251 atoms): 83 to 375 s each on 16 vCPUs (AMD EPYC, Intel Xeon)."]}